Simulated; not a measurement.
{"formula": "Sr2IrZn7", "space_group": "P-4m2", "property": "Mössbauer parameters", "of": {"nucleus": "193Ir"}, "method": {"name": "r²SCAN", "program": "dft", "known_error": "These runs use's own PAW data, which differ from the ground state's."}, "notes": ["Spin–orbit coupling is left out, which can move the gradients at and beside Ir. In our tests it moved some heavy elements' by next to nothing, and Bi's in Bi₂Se₃ by over half."], "structure": {"cell": {"a": 4.207, "c": 10.995}, "sites": [["Sr", "2g", 0, 0.5, 0.2449], ["Ir", "1a", 0, 0, 0], ["Zn", "1b", 0.5, 0.5, 0], ["Zn", "1c", 0.5, 0.5, 0.5], ["Zn", "1d", 0, 0, 0.5], ["Zn", "2g", 0, 0.5, 0.6325], ["Zn", "2g", 0, 0.5, 0.8724]], "relaxed_in": "r²SCAN", "starting_structure": "a calculated one from the Alexandria database"}, "values": {"sites": {"Ir": {"isomer_shift_mm_per_s": 0.44, "quadrupole_splitting_mm_per_s": -0.72, "Vzz_1e21_V_per_m2": -4.65, "asymmetry": 0, "Vzz_axis": "along c"}}}, "ground_state": {"method": "r²SCAN", "program": "dft", "energy_above_hull_meV_per_atom": 75, "magnetic_order": "none"}, "notes_on_the_results": {"notes": ["The parameters are for atoms at rest. Velocities are for the γ ray of 73 keV. The splitting has the sign of eQVzz, for the ground level's tabulated quadrupole moment Q of +751 mb (Stone, IAEA, INDC(NDS)-0833, 2021).", "By Löwdin's projections in the DFT code, Ir's d orbitals hold 8.52 electrons, and dxy + dx²−y² − (dxz + dyz)/2 − dz² is −0.08, with z along the axis of Vzz. These counts move charge from anions to cations, so they compare only between sites with like neighbours, and to about 0.03 electron. A positive imbalance makes Vzz more positive, but uneven p orbitals, which aren't counted, often outweigh it.", "The isomer shift is against Ir metal, from the density at the nucleus by a straight line that is fitted to the measured shifts of 7 sites. So few sites make the known error itself unsure, and five of them are complex ions, which we calculated in salts of our own choice."]}, "run_times": {"this_property": ["r²SCAN single point with electric field gradients (10 atoms, 1,960 k-points): 54 s on 4 vCPUs (Intel Xeon).", "r²SCAN single point with electric field gradients on a coarser k-mesh as a check (10 atoms, 968 k-points): 56 s on 4 vCPUs (Intel Xeon).", "r²SCAN single point (10 atoms, 432 k-points): 44 s on 4 vCPUs (AMD EPYC).", "Together these used 10 vCPU-minutes."]}}